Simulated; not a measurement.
{"material": "P6₃/m Ti₃Se₄(10-10) on Fd-3m YNi₂(110)", "family": "joints between two conductors", "design": {"substrate": "YNi2", "film": "Ti3Se4", "fit": 1}, "method": "One abrupt interface between two stoichiometric slabs in vacuum, at 0 K, with the film strained to the substrate. Indices are on the axes of each space group's standard setting. Each crystal was relaxed beforehand in r²SCAN+rVV10 in VASP. The learned potential PET-MAD ranked its faces and endings, and with D3 chose the arrangement, and but for magnetic metals and some other magnets set the film's thinning and inner displacements and each slab's far face, which DFT holds as they are. r²SCAN+rVV10 in our DFT code (PAW, 480 eV, dipole correction) relaxed up to 6 Å on each side of the interface, and the same atoms of each slab alone, for up to three pairs of endings. The values are those of the pair with the highest work of separation less the cost of its two cuts, which is the potential's less what the bare slabs gain in DFT.", "check_against_measurements": {"summary": "The works were compared with published values for 30 pairs. The 6 pairs of solid elements, whose values rest on estimated surface energies, were 0.27 J/m² off (root mean square), but the 24 of a metal on a carbide, nitride or boride, mostly measured as liquid drops and then raised by 28% (the median by which the solid metals' calculated surface energies exceed their liquids' measured surface tensions), were 1.3 J/m² too high on average, and their differences hardly beat predicting none (1.15 against 1.26 J/m²). The work functions of 41 faces, nearly all of elements, were 0.31 eV off, and 0.11 eV too low on average. Works between other compounds, and the distance, are unchecked. About a fifth of the library was added after this comparison: most of its magnets, ordered alloys and semimetals, every crystal of over 24 atoms, and those with Pr, Nd or a noble gas.", "properties": {"work of separation": {"bar": "missed, with an error in a change of 1.18 J/m², against a bar of 0.45 and 1.44 for predicting no change", "least_change_taken_as_resolved": "1.45 J/m²"}, "contact potential": {"bar": "missed, with an error in a change of 0.41 eV, against a bar of 0.30 and 0.82 for predicting no change", "least_change_taken_as_resolved": "0.45 eV"}}}, "warnings": ["Nothing tests how far the two crystals would react in time, or whether this interface could be grown. Other faces, endings or oxygen contents can give very different values."], "caution": "Some of these results are doubtful; see the notes after them.", "substrate": {"formula": "YNi2", "space_group": "Fd-3m", "lattice_lengths_A": [7.101, 7.101, 7.101], "face": "(110)", "cells_in_the_ending": 1, "outer_planes_before_relaxing": "Ni₂, Y₂Ni₂ at 1.3 Å, Ni₂ at 2.5 Å", "on_the_relaxed_bare_face": "each element's outermost atom lies at a depth of 0.0 Å for Ni and 0.7 Å for Y", "bare_work_function_eV": 4.06}, "film": {"formula": "Ti3Se4", "space_group": "P6_3/m", "lattice_lengths_A": [9.857, 9.857, 3.568], "face": "(10-10)", "cells_in_the_ending": 1, "outer_planes_before_relaxing": "Ti, Se at 0.7 Å, Se at 1.5 Å, Ti at 2.2 Å", "on_the_relaxed_bare_face": "each element's outermost atom lies at a depth of 0.0 Å for Se and 1.1 Å for Ti", "note": "The lattice lengths are the unstrained crystal's, and the bare levels the strained film's.", "bare_work_function_eV": 4.76}, "fit": "2 cells of Ti₃Se₄(10-10) on 2 of YNi₂(110), with [0001] along [001], in 71.3 Å² and 116 atoms; the film is strained by +1.9% and −0.5% in the plane and −0.4% along its normal", "values": {"work_of_separation_J_per_m2": 2.13, "shortest_distance_across_A": 2.29, "contact_potential_eV": 0.69}, "standard_errors": {"work_of_separation_J_per_m2": 0.02, "contact_potential_eV": 0.04, "shortest_distance_across_A": 0.04}, "definitions": {"work_of_separation_J_per_m2": "The energy to part the interface into two relaxed slabs, with the film still strained.", "shortest_distance_across_A": "The shortest distance between an atom of the substrate and one of the film.", "contact_potential_eV": "The film's work function less the substrate's, on the bare faces that join.", "standard_errors": "Rough allowances for tied endings, a field in a slab, charge in r²SCAN's bands or a semimetal's gap on the k-mesh. They aren't statistical, and leave out the method's own error."}, "search": ["the learned potential PET-MAD, with D3's dispersion, relaxed 96 placings of 9 pairs of endings, and has a work of separation of 2.23 J/m² for this one", "YNi₂ ends, before relaxing and in one cell of its face, in Ni₂, Y₂Ni₂ at 1.3 Å, Ni₂ at 2.5 Å", "Ti₃Se₄ ends, before relaxing and in one cell of its face, in Ti, Se at 0.7 Å, Se at 1.5 Å, Ti at 2.2 Å"], "other_endings": ["in the same DFT with Ti₃Se₄ ending in Se₂, TiSe at 0.4 Å, Ti₂ at 1.7 Å, TiSe₂ at 3.0 Å, which ranks 0.03 J/m² behind: contact potential +0.61 eV and work of separation 2.10 J/m², with a bare work function of 4.67 eV for Ti₃Se₄ and Se–Ni nearest across (its joined cell's furthest atom, of Y, moved 0.53 Å)", "in the same DFT with YNi₂ ending in Ni, Y₂Ni₂ at 1.3 Å, Ni₂ at 2.5 Å (the cut goes through a plane of Ni₂, and leaves it partly filled, with Ni), which ranks 0.17 J/m² behind: contact potential +0.97 eV and work of separation 1.93 J/m², with a bare work function of 3.78 eV for YNi₂ and Ti–Ni nearest across (its joined cell's furthest atom, of Y, moved 2.81 Å; less sure, for a rearranged joined cell, a rearranged bare slab and the start of a reaction or of mixing)", "another pair of endings ties with the first, in this ranking or in the potential's alone, so its values could have come first"], "bonding": "shortest distance across 2.29 Å (Se–Ni, the film's atom first); contacts within 1.17 times their covalent radii and 0.7 Å of both atoms' shortest: Se–Ni 9.8 per nm² at 2.29–2.59 Å, Ti–Ni 7.0 per nm² at 2.36–2.92 Å, Se–Y 4.2 per nm² at 2.87–2.94 Å, Ti–Y 1.4 per nm² at 3.30 Å", "structure": {"cell_A": [[0.0, 7.101, 0.0], [-10.042, 0.0, 0.0], [0.0, 0.0, 40.32]], "symbols": "Y Y Ni Ni Ni Ni Y Y Ni Ni Ni Ni Y Y Ni Ni Ni Ni Y Y Ni Ni Ni Ni Y Y Ni Ni Ni Ni Y Y Ni Ni Ni Ni Y Y Ni Ni Ni Ni Y Y Ni Ni Ni Ni Y Y Ni Ni Ni Ni Y Y Ni Ni Ni Ni Se Se Se Ti Ti Ti Ti Se Se Se Ti Se Se Ti Se Se Se Ti Ti Ti Ti Se Se Se Ti Se Se Ti Se Se Se Ti Ti Ti Ti Se Se Se Ti Se Se Ti Se Se Se Ti Ti Ti Ti Se Se Se Ti Se Se Ti", "substrate_atoms": 60, "positions_from_the_learned_potential_A": [[-5.01, 2.0, 6.57], [-2.5, 6.88, 6.57], [-1.26, 4.43, 6.98], [-3.77, 4.44, 6.98], [-2.51, 2.56, 7.86], [-5.02, 6.32, 7.86], [-2.51, 5.34, 9.24], [-5.02, 3.53, 9.24], [-3.77, 0.89, 9.1], [-1.26, 0.89, 9.1], [-5.02, 6.24, 10.43], [-2.51, 2.63, 10.42], [-5.02, 1.78, 11.68], [-2.51, 7.1, 11.68], [-1.26, 4.44, 11.68], [-3.77, 4.44, 11.68], [-2.53, 2.65, 12.89], [-5.03, 6.18, 12.87], [-2.64, 5.27, 14.16], [-5.03, 2.94, 14.93], [-3.72, 0.77, 14.09], [-1.25, 0.89, 14.13], [-5.04, 6.14, 15.38], [-2.38, 2.67, 15.33], [-5.12, 3.27, 18.87], [-2.9, 0.17, 16.77], [-1.26, 4.61, 16.5], [-3.7, 4.48, 16.62], [-2.53, 2.75, 17.68], [-4.95, 5.87, 17.95], [-10.03, 2.0, 6.57], [-7.53, 6.88, 6.57], [-6.28, 4.43, 6.98], [-8.79, 4.44, 6.98], [-7.53, 2.56, 7.86], [-0.0, 6.32, 7.86], [-7.53, 5.34, 9.24], [-10.04, 3.53, 9.24], [-8.79, 0.89, 9.1], [-6.28, 0.89, 9.1], [-10.04, 6.24, 10.43], [-7.53, 2.63, 10.42], [0.0, 1.78, 11.68], [-7.53, 7.1, 11.68], [-6.28, 4.44, 11.68], [-8.79, 4.44, 11.68], [-7.51, 2.65, 12.91], [-0.0, 6.22, 12.89], [-7.41, 5.27, 14.2], [-10.01, 3.6, 14.1], [-8.79, 0.88, 14.15], [-6.33, 0.77, 14.11], [-10.04, 6.31, 15.34], [-7.65, 2.62, 15.38], [-0.05, 1.89, 16.72], [-7.08, 0.15, 16.85], [-6.34, 4.42, 16.68], [-8.81, 4.55, 16.52], [-7.58, 2.74, 17.83], [-0.03, 6.37, 17.8], [-3.69, 4.48, 33.75], [-0.57, 6.25, 33.69], [-7.05, 6.26, 33.36], [-8.86, 4.48, 32.99], [-4.6, 6.25, 32.22], [-1.75, 4.48, 32.13], [-7.64, 6.25, 30.84], [-9.5, 4.48, 30.63], [-5.71, 4.48, 30.69], [-2.67, 6.25, 30.53], [-4.86, 6.26, 28.99], [-7.33, 6.25, 28.28], [-3.89, 4.47, 27.45], [-6.36, 4.48, 26.74], [-8.6, 4.47, 25.31], [-5.59, 6.25, 25.01], [-1.85, 6.24, 24.88], [-3.67, 4.46, 24.82], [-9.45, 6.24, 23.7], [-6.77, 4.45, 23.55], [-2.56, 6.3, 22.29], [-4.35, 4.44, 22.37], [-0.66, 4.5, 22.28], [-7.51, 6.23, 21.98], [-9.57, 6.02, 20.62], [-3.52, 6.42, 19.63], [-8.86, 4.45, 18.87], [-1.63, 4.9, 18.8], [-3.69, 0.93, 33.75], [-0.57, 2.7, 33.69], [-7.05, 2.71, 33.36], [-8.86, 0.93, 32.99], [-4.6, 2.7, 32.22], [-1.75, 0.93, 32.13], [-7.64, 2.7, 30.84], [-9.5, 0.93, 30.63], [-5.71, 0.93, 30.69], [-2.67, 2.7, 30.53], [-4.86, 2.71, 28.99], [-7.33, 2.7, 28.28], [-3.89, 0.92, 27.45], [-6.36, 0.93, 26.74], [-8.6, 0.92, 25.31], [-5.59, 2.7, 25.01], [-1.85, 2.69, 24.88], [-3.67, 0.91, 24.82], [-9.48, 2.69, 23.71], [-6.79, 0.95, 23.53], [-2.54, 2.6, 22.48], [-4.42, 0.93, 22.4], [-0.58, 0.86, 22.13], [-7.63, 2.72, 21.91], [-9.87, 2.86, 20.55], [-2.41, 2.84, 19.95], [-8.75, 0.93, 19.08], [-1.33, 0.62, 19.65]], "relaxed_positions_A": [[-5.01, 2.0, 6.57], [-2.5, 6.88, 6.57], [-1.26, 4.43, 6.98], [-3.77, 4.44, 6.98], [-2.51, 2.56, 7.86], [-5.02, 6.32, 7.86], [-2.51, 5.34, 9.24], [-5.02, 3.53, 9.24], [-3.77, 0.89, 9.1], [-1.26, 0.89, 9.1], [-5.02, 6.24, 10.43], [-2.51, 2.63, 10.42], [-5.02, 1.78, 11.68], [-2.51, 7.1, 11.68], [-1.26, 4.44, 11.68], [-3.77, 4.44, 11.68], [-2.52, 2.65, 12.89], [-5.02, 6.19, 12.86], [-2.67, 5.24, 14.16], [-5.02, 2.91, 14.97], [-3.71, 0.78, 14.1], [-1.25, 0.88, 14.14], [-5.03, 6.17, 15.39], [-2.36, 2.66, 15.34], [-5.11, 3.42, 18.89], [-2.83, 0.15, 16.76], [-1.26, 4.61, 16.5], [-3.71, 4.48, 16.63], [-2.51, 2.75, 17.67], [-4.95, 5.97, 17.9], [-10.03, 2.0, 6.57], [-7.53, 6.88, 6.57], [-6.28, 4.43, 6.98], [-8.79, 4.44, 6.98], [-7.53, 2.56, 7.86], [-0.0, 6.32, 7.86], [-7.53, 5.34, 9.24], [-10.04, 3.53, 9.24], [-8.79, 0.89, 9.1], [-6.28, 0.89, 9.1], [-10.04, 6.24, 10.43], [-7.53, 2.63, 10.42], [0.0, 1.78, 11.68], [-7.53, 7.1, 11.68], [-6.28, 4.44, 11.68], [-8.79, 4.44, 11.68], [-7.51, 2.64, 12.9], [-0.0, 6.23, 12.9], [-7.39, 5.27, 14.19], [-10.0, 3.61, 14.11], [-8.79, 0.88, 14.16], [-6.33, 0.77, 14.12], [-10.03, 6.31, 15.33], [-7.63, 2.64, 15.38], [-0.01, 1.88, 16.75], [-7.1, 0.17, 16.85], [-6.32, 4.46, 16.66], [-8.79, 4.56, 16.5], [-7.52, 2.77, 17.81], [-0.07, 6.34, 17.79], [-3.72, 4.46, 33.84], [-0.6, 6.23, 33.78], [-7.09, 6.24, 33.45], [-8.89, 4.46, 33.08], [-4.63, 6.23, 32.31], [-1.78, 4.46, 32.21], [-7.67, 6.23, 30.93], [-9.53, 4.46, 30.72], [-5.74, 4.46, 30.78], [-2.7, 6.23, 30.62], [-4.89, 6.24, 29.07], [-7.37, 6.23, 28.36], [-3.92, 4.45, 27.54], [-6.4, 4.46, 26.83], [-8.63, 4.45, 25.39], [-5.62, 6.23, 25.1], [-1.88, 6.22, 24.97], [-3.71, 4.44, 24.91], [-9.51, 6.23, 23.79], [-6.77, 4.4, 23.65], [-2.56, 6.27, 22.38], [-4.36, 4.42, 22.46], [-0.67, 4.47, 22.34], [-7.55, 6.21, 22.08], [-9.59, 5.96, 20.64], [-3.52, 6.3, 19.66], [-8.88, 4.4, 18.87], [-1.6, 4.82, 18.83], [-3.72, 0.91, 33.84], [-0.6, 2.68, 33.78], [-7.09, 2.69, 33.45], [-8.89, 0.91, 33.08], [-4.63, 2.68, 32.31], [-1.78, 0.91, 32.21], [-7.67, 2.68, 30.93], [-9.53, 0.91, 30.72], [-5.74, 0.91, 30.78], [-2.7, 2.68, 30.62], [-4.89, 2.69, 29.07], [-7.37, 2.68, 28.36], [-3.92, 0.9, 27.54], [-6.4, 0.91, 26.83], [-8.63, 0.9, 25.39], [-5.62, 2.68, 25.1], [-1.88, 2.67, 24.97], [-3.71, 0.89, 24.91], [-9.53, 2.66, 23.79], [-6.78, 0.95, 23.64], [-2.52, 2.59, 22.54], [-4.41, 0.92, 22.47], [-0.59, 0.83, 22.16], [-7.68, 2.7, 21.99], [-9.93, 2.86, 20.58], [-2.45, 2.75, 19.96], [-8.74, 0.9, 19.11], [-1.32, 0.54, 19.67]], "largest_force_eV_per_A": 0.056}, "notes_on_the_results": {"warnings": ["The joined cell has rearranged, moving an atom of Y in YNi₂ by 2.7 Å and an atom of Ti in Ti₃Se₄ by 1.4 Å, and another search could end elsewhere.", "The crystals have begun to react or mix, and the values include that. These atoms have lost at least half of their shortest bonds to their own crystal, and are bonded to the other: 1 Y of YNi₂ (from Ni to Se).", "Alone, the slab of Ti₃Se₄ has rearranged, moving an atom of Ti by 1.7 Å. Its bare levels are that slab's, and the work is measured against it."]}, "run_times": ["structure search with the learned potential PET-MAD and D3 (116 atoms): 338 s on 16 vCPUs (AMD EPYC).", "r²SCAN+rVV10 relaxation of a slab in our DFT code, 7 runs (56 to 116 atoms): 62 to 585 s each on 16 vCPUs (AMD EPYC, Intel Xeon).", "r²SCAN+rVV10 single point of a slab in our DFT code, 7 runs (56 to 116 atoms): 75 to 860 s each on 16 vCPUs (Intel Xeon)."]}